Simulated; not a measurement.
{"formula": "SrAg2GaSi", "space_group": "I4mm", "property": "relaxed structure and formation energy", "method": {"name": "r²SCAN", "program": "dft", "known_error": "On alloys and other crystals with few anions or none in our tests, it missed measured formation enthalpies by 0.05 eV per atom and volumes by 1.5% on average. Its competing phases and elements may have used any of our builds. Put on one zero, their energies agreed within 0.13 meV per atom in nine of ten, but about one magnetic run in fifty ended in another state."}, "notes": ["A learned potential took the relaxation's first steps, and DFT finished it. No distortion of lower symmetry was looked for, except any that an order of spins or orbitals brings, so the crystal may be unstable against one.", "The hull is built from a list of measured and predicted phases of these elements, in the same method. Most of those were relaxed by a learned potential and then loosely by DFT, which in a few left the potential's cell as it was.", "In our tests the cohesive energies of 22 transition metals missed by 0.4 eV per atom on average, and a compound carries its elements' errors in proportion.", "The states at the Fermi level are averaged over about 0.1 eV.", "The formation energy is relative to fcc Sr (ferromagnetic in r²SCAN, unlike the real metal; the moments lower that metal by about 8 meV per Sr atom), fcc Ag, α-Ga and diamond Si.", "Our list of phases has no other structure of this formula, so none was compared."], "structure": {"cell": {"a": 4.485, "c": 10.416}, "sites": [["Sr", "2a", 0, 0, 0], ["Ag", "4b", 0, 0.5, 0.244], ["Ga", "2a", 0, 0, 0.3861], ["Si", "2a", 0, 0, 0.6193]], "relaxed_in": "r²SCAN", "before_relaxation": {"source": "a calculated one from the Open Quantum Materials Database", "space_group": "I4mm", "cell": {"a": 4.538, "c": 10.449}, "sites": [["Sr", "2a", 0, 0, 0], ["Ag", "4b", 0, 0.5, 0.2428], ["Ga", "2a", 0, 0, 0.3856], ["Si", "2a", 0, 0, 0.62]]}}, "values": {"formation_energy_eV_per_atom": -0.32, "energy_above_hull_meV_per_atom": 35, "cohesive_energy_eV_per_atom": 3.33, "band_gap_eV": 0.0, "states_at_fermi_level_per_eV_per_atom": 0.35, "unenhanced_sommerfeld_coefficient_mJ_per_K2_per_mol_of_atoms": 0.82, "density_g_per_cm3": 6.36, "volume_Å3_per_atom": 20.95, "magnetic_order": "none", "dimensions_of_bonding": 3, "is_polar": true, "nearest_neighbours_Å": {"Ga–Si": 2.43, "Ag–Si": 2.59, "Sr–Ga": 3.39}, "neighbours": {"Sr": "4 Ga at 3.39 Å, 8 Ag (4 at 3.39 and 4 at 3.48 Å) and 4 Si at 3.41 Å [1 more Si at 3.97 Å]", "Ag": "2 Si at 2.59 Å, 2 Ga at 2.69 Å, 4 Ag at 3.17 Å and 4 Sr (2 at 3.39 and 2 at 3.48 Å)", "Ga": "1 Si at 2.43 Å, 4 Ag at 2.69 Å and 4 Sr at 3.39 Å", "Si": "1 Ga at 2.43 Å, 4 Ag at 2.59 Å and 4 Sr at 3.41 Å [1 more Sr at 3.97 Å]"}, "lowest_mixture_of_other_formulas": [{"formula": "Sr2AgSi3", "space_group": "Fmmm", "share_of_atoms": 0.4, "formation_energy_eV_per_atom": -0.532, "structure_is_by_analogy": true}, {"formula": "SrAgGa3", "space_group": "I-4m2", "share_of_atoms": 0.333, "formation_energy_eV_per_atom": -0.428, "structure_is_by_analogy": true}, {"formula": "Ag", "share_of_atoms": 0.267}], "energy_above_that_mixture_meV_per_atom": 35}, "notes_on_the_results": {"notes": ["No lower state came from starting with parallel spins."]}, "run_times": {"relaxation_and_ground_state": ["The learned potential PET-MAD, first guess at the structure, which DFT may not use (5 atoms): 10 s on 4 vCPUs (Intel Xeon).", "r²SCAN single point, 5 runs (5 atoms): from 6 s (288 k-points, light settings) to 12 s (864 k-points) on 4 vCPUs (AMD EPYC), summing to 48 s.", "r²SCAN relaxation, 2 runs (5 atoms): 19 s (400 k-points, 6 steps) and 24 s (864 k-points, 5 steps) on 4 vCPUs (AMD EPYC).", "r²SCAN single point with band energies (5 atoms, 432 k-points, bands at 199 k-points): 22 s on 4 vCPUs (AMD EPYC).", "Together these used 8.2 vCPU-minutes."]}}